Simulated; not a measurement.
{"material": "YPd₃ on β-Ga₂O₃(100)", "family": "contacts to zinc oxide and gallium oxide", "design": {"semiconductor": "beta-Ga2O3", "face": "(100)", "contact": "YPd3"}, "name": "YPd₃ on β-Ga₂O₃(100)", "semiconductor": "beta-Ga2O3", "semiconductor_face": "(100)", "contact": "YPd3", "contact_structure": "relaxed from COD 1522384", "contact_space_group": "Pm-3m", "spin": "none, so any magnetic order is left out", "terminating_element": null, "segregated_element": null, "method": "Periodic cells of alternating semiconductor and contact, each with two interfaces and its own orientation of the contact, which takes the strain. The learned potential PET-MAD chose each cell's endings and arrangement. The DFT code then relaxed all but the semiconductor's middle in r²SCAN (PAW, 480 eV). A barrier joins r²SCAN's Fermi level to the bulk's HSE06 band edges through the electrostatic potential in that middle. It and the interface energy are means of the cell's two interfaces. The interface energy is against the bulk semiconductor and the strained contact, whose strain energy is the learned potential's, at the chemical potentials given, which are in the middle of any range that is left free, and against the pure element for any added atoms. That with no reservoir has each cell at the potentials that favour it least, of those that the two crystals allow. A relaxation has settled once its forces are under 0.12 eV/Å and the next step promises under 0.03 eV, or once they are under 0.35 eV/Å and two steps have gained under 0.03 eV.", "check_against_measurements": {"summary": "This method failed its comparison with measurements on such contacts. Against published electron barriers of 28 contacts on ZnO and β-Ga₂O₃, it was 0.57 eV off (root mean square), and 0.28 eV too low on average. The difference between two contacts was 0.75 eV off, which is worse than the 0.25 eV of predicting none, as it makes barriers vary with the metal far more than measured ones do. Compounds and interface energies are unchecked. That comparison came before the search was made to favour stoichiometric faces, and a rerun of most of its cases was still worse than predicting none. The calculated gaps of ZnO and β-Ga₂O₃ are only 2.50 and 4.19 eV, against a measured 3.35 (as quoted in Allen's thesis, University of Canterbury, 2008) and 4.88 (as quoted by Mock et al., Physical Review B 96, 245205, 2017), so hole barriers are probably too low. So these values are this method's, and aren't known to be a real contact's.", "properties": {}}, "notes": ["every interface is clean and at 0 K; the search lets the outer 3 to 4 Å of each crystal mix, which for a reactive metal can take up most or all of the contact, as that may be only 11 Å thick", "the search is short and can miss the lowest arrangement, and the barriers have no image lowering or band bending", "the k-mesh is shifted to leave out the zone's centre, so states at a band's very edge aren't sampled; a negative barrier means that the Fermi level lies in the band, and its size is rough", "in choosing the cells, any more or less O than a stoichiometric face has was priced at whichever end of the semiconductor's range of chemical potentials favours it least"], "caution": "Some of these results are doubtful; see the notes after them.", "electron_barrier_eV": 0.17, "hole_barrier_eV": 4.02, "hse06_band_gap_eV": 4.19, "interface_energy_J_per_m2": -0.65, "interface_energy_with_no_reservoir_J_per_m2": 0.91, "values_are": "means over the cells", "cells_without_a_result": 0, "barrier_standard_error_eV": 0.19, "barrier_standard_error_is": "from the 0.27 eV by which such a contact's cells usually scatter", "chemical_potentials_against_the_elements_eV": {"Ga": -2.61, "O": -1.74, "Y": -1.81, "Pd": -0.6}, "cells": [{"contact_face": "(100)", "contact_strains_percent": [4.9, 0.3], "area_angstrom2": 35.3, "formula": "Ga31O47Pd18Y10", "electron_barrier_eV": 0.3, "hole_barrier_eV": 3.88, "interface_energy_J_per_m2": -0.83, "rough_electron_barriers_at_the_semiconductors_upper_and_lower_faces_from_the_field_in_its_middle_eV": [0.11, 0.5], "k_mesh": [6, 4, 1], "largest_force_eV_per_angstrom": 0.076, "relaxation_settled": true, "thickest_mixed_layer_angstrom": 3.9, "contact_atoms": 28, "contact_atoms_over_3.6_angstrom_from_the_semiconductors": 10, "structure_from_the_learned_potential": {"lattice_angstrom": [[0.0, 5.808, 0.0], [-6.077, 0.0, 0.0], [-0.668, 1.504, 38.631]], "species": ["Pd", "Pd", "Pd", "Pd", "Ga", "Pd", "Y", "Y", "O", "O", "Y", "O", "Ga", "Y", "Ga", "O", "O", "O", "O", "Ga", "Ga", "Ga", "Ga", "O", "O", "O", "O", "O", "O", "O", "O", "Ga", "Ga", "Ga", "Ga", "O", "O", "O", "O", "Ga", "Ga", "Ga", "Ga", "O", "O", "O", "O", "O", "O", "O", "O", "Ga", "Ga", "Ga", "Ga", "O", "O", "O", "O", "Ga", "Ga", "Ga", "Ga", "O", "O", "O", "O", "O", "O", "O", "O", "Ga", "Ga", "Ga", "Ga", "O", "O", "O", "O", "Ga", "Ga", "Ga", "O", "O", "O", "O", "Y", "Y", "Pd", "Ga", "Pd", "Pd", "Pd", "Pd", "Y", "Pd", "Y", "Pd", "Pd", "Pd", "Pd", "Pd", "Y", "Pd", "Y", "Pd"], "cartesian_positions_angstrom": [[-5.388, 4.321, -15.795], [-5.399, 1.422, -15.781], [-2.408, 4.31, -15.77], [-2.411, 1.421, -15.757], [-0.87, 5.726, -14.381], [-3.906, 2.905, -14.061], [-0.827, 2.785, -13.665], [-3.934, 5.819, -13.545], [-1.598, 2.13, -11.537], [-3.337, 5.256, -11.425], [-3.515, 3.072, -11.293], [-5.095, 1.502, -11.069], [-0.186, 3.172, -10.693], [-1.255, 0.187, -10.574], [-4.322, 0.22, -9.912], [-5.867, 5.634, -9.023], [-3.215, 3.034, -9.003], [-2.784, 0.268, -8.974], [-0.185, 2.701, -8.86], [-1.732, 2.916, -7.839], [-4.686, 2.947, -7.836], [-6.062, 5.731, -7.059], [-3.006, 5.768, -7.043], [-1.525, 4.528, -7.014], [-4.533, 4.531, -6.963], [-4.568, 1.344, -6.919], [-1.532, 1.352, -6.865], [-3.049, 0.154, -5.066], [-0.002, 0.148, -5.08], [-3.038, 2.77, -4.931], [0.0, 2.77, -4.931], [-1.519, 1.561, -4.864], [-4.557, 1.561, -4.864], [-3.038, 4.38, -4.054], [0.0, 4.38, -4.054], [-1.519, 4.423, -3.02], [-4.557, 4.423, -3.02], [-1.519, 1.426, -2.931], [-4.557, 1.426, -2.931], [0.0, 1.469, -1.897], [-3.038, 1.469, -1.897], [-1.519, 4.288, -1.087], [-4.557, 4.288, -1.087], [0.0, 3.079, -1.02], [-3.038, 3.079, -1.02], [0.0, 5.69, -0.913], [-3.038, 5.69, -0.913], [-1.519, 4.504, 0.913], [-4.557, 4.504, 0.913], [-1.519, 1.308, 1.02], [-4.557, 1.308, 1.02], [0.0, 0.099, 1.087], [-3.038, 0.099, 1.087], [-1.519, 2.918, 1.897], [-4.557, 2.918, 1.897], [0.0, 2.961, 2.931], [-3.038, 2.961, 2.931], [0.0, 5.772, 3.02], [-3.038, 5.772, 3.02], [-4.557, 0.006, 4.054], [-1.519, 0.006, 4.054], [0.0, 2.826, 4.864], [-3.038, 2.826, 4.864], [-4.557, 1.616, 4.931], [-1.519, 1.616, 4.931], [-4.557, 4.236, 5.061], [-1.519, 4.24, 5.079], [-6.059, 3.05, 6.914], [-3.053, 3.049, 6.915], [-6.061, 5.666, 7.044], [-3.052, 5.665, 7.045], [-4.558, 4.449, 7.013], [-1.519, 4.47, 7.022], [-3.107, 1.476, 7.906], [-6.002, 1.476, 7.906], [-1.517, 1.49, 8.893], [-1.52, 4.325, 8.97], [-4.56, 4.335, 9.018], [-4.556, 1.491, 9.074], [-3.04, 4.371, 9.974], [-6.078, 4.37, 9.978], [-1.519, 1.478, 10.732], [-2.841, 5.836, 11.158], [-0.2, 5.835, 11.163], [-2.842, 2.918, 11.181], [-0.2, 2.916, 11.183], [-4.557, 1.468, 11.699], [-1.528, 4.376, 12.701], [-4.567, 4.376, 12.922], [-1.531, 1.469, 14.037], [-3.209, 2.99, 14.807], [-3.209, 5.755, 14.81], [-5.928, 2.99, 14.809], [-5.928, 5.757, 14.811], [-1.528, 4.368, 16.767], [-1.528, 1.467, 16.777], [-4.568, 1.467, 16.892], [-4.568, 4.373, 16.934], [-3.008, 5.827, 18.829], [-0.049, 5.826, 18.834], [-0.05, 2.914, 18.832], [-3.008, 2.914, 18.826], [-1.536, 4.368, 20.84], [-1.533, 1.469, 20.842], [-4.558, 1.464, 20.796], [-4.566, 4.365, 20.791]]}, "structure_relaxed_in_r2scan": {"lattice_angstrom": [[0.0, 5.808, 0.0], [-6.077, 0.0, 0.0], [-0.653, 1.619, 38.503]], "species": ["Pd", "Pd", "Pd", "Pd", "Ga", "Pd", "Y", "Y", "O", "O", "Y", "O", "Ga", "Y", "Ga", "O", "O", "O", "O", "Ga", "Ga", "Ga", "Ga", "O", "O", "O", "O", "O", "O", "O", "O", "Ga", "Ga", "Ga", "Ga", "O", "O", "O", "O", "Ga", "Ga", "Ga", "Ga", "O", "O", "O", "O", "O", "O", "O", "O", "Ga", "Ga", "Ga", "Ga", "O", "O", "O", "O", "Ga", "Ga", "Ga", "Ga", "O", "O", "O", "O", "O", "O", "O", "O", "Ga", "Ga", "Ga", "Ga", "O", "O", "O", "O", "Ga", "Ga", "Ga", "O", "O", "O", "O", "Y", "Y", "Pd", "Ga", "Pd", "Pd", "Pd", "Pd", "Y", "Pd", "Y", "Pd", "Pd", "Pd", "Pd", "Pd", "Y", "Pd", "Y", "Pd"], "cartesian_positions_angstrom": [[-5.397, 4.194, -15.813], [-5.393, 1.304, -15.809], [-2.416, 4.191, -15.8], [-2.429, 1.303, -15.789], [-0.871, 5.623, -14.466], [-3.904, 2.795, -14.069], [-0.842, 2.68, -13.735], [-3.923, 5.702, -13.628], [-1.548, 2.145, -11.508], [-3.34, 5.244, -11.41], [-3.495, 3.037, -11.349], [-5.086, 1.531, -10.973], [-0.148, 3.174, -10.681], [-1.265, 0.197, -10.571], [-4.342, 0.173, -9.915], [-5.896, 5.674, -8.98], [-3.19, 3.023, -8.974], [-2.809, 0.236, -8.953], [-0.175, 2.761, -8.818], [-1.719, 2.934, -7.82], [-4.668, 2.949, -7.837], [-6.064, 5.731, -7.056], [-3.011, 5.769, -7.046], [-1.529, 4.534, -6.947], [-4.535, 4.533, -6.93], [-4.568, 1.35, -6.88], [-1.538, 1.355, -6.84], [-3.049, 0.165, -5.029], [-0.002, 0.158, -5.044], [-3.038, 2.77, -4.931], [0.0, 2.77, -4.931], [-1.519, 1.561, -4.864], [-4.557, 1.561, -4.864], [-3.038, 4.38, -4.054], [0.0, 4.38, -4.054], [-1.519, 4.423, -3.02], [-4.557, 4.423, -3.02], [-1.519, 1.426, -2.931], [-4.557, 1.426, -2.931], [0.0, 1.469, -1.897], [-3.038, 1.469, -1.897], [-1.519, 4.288, -1.087], [-4.557, 4.288, -1.087], [0.0, 3.079, -1.02], [-3.038, 3.079, -1.02], [0.0, 5.69, -0.913], [-3.038, 5.69, -0.913], [-1.519, 4.504, 0.913], [-4.557, 4.504, 0.913], [-1.519, 1.308, 1.02], [-4.557, 1.308, 1.02], [0.0, 0.099, 1.087], [-3.038, 0.099, 1.087], [-1.519, 2.918, 1.897], [-4.557, 2.918, 1.897], [0.0, 2.961, 2.931], [-3.038, 2.961, 2.931], [0.0, 5.772, 3.02], [-3.038, 5.772, 3.02], [-4.557, 0.006, 4.054], [-1.519, 0.006, 4.054], [0.0, 2.826, 4.864], [-3.038, 2.826, 4.864], [-4.557, 1.616, 4.931], [-1.519, 1.616, 4.931], [-4.558, 4.226, 5.032], [-1.52, 4.229, 5.041], [-6.07, 3.049, 6.876], [-3.043, 3.049, 6.876], [-6.07, 5.661, 6.982], [-3.044, 5.661, 6.982], [-4.557, 4.451, 7.019], [-1.519, 4.459, 7.032], [-3.099, 1.462, 7.885], [-6.015, 1.462, 7.885], [-1.519, 1.482, 8.864], [-1.52, 4.336, 8.974], [-4.558, 4.34, 8.987], [-4.557, 1.488, 8.982], [-3.051, 4.358, 9.996], [-6.065, 4.357, 9.996], [-1.52, 1.46, 10.724], [-2.852, 5.846, 11.151], [-0.188, 5.846, 11.151], [-2.852, 2.88, 11.166], [-0.189, 2.88, 11.166], [-4.559, 1.457, 11.889], [-1.521, 4.361, 12.728], [-4.558, 4.362, 12.764], [-1.521, 1.457, 14.171], [-3.231, 2.997, 14.706], [-3.232, 5.726, 14.705], [-5.888, 2.997, 14.704], [-5.888, 5.726, 14.704], [-1.521, 4.362, 16.695], [-1.524, 1.458, 16.74], [-4.564, 1.458, 16.809], [-4.561, 4.36, 16.85], [-3.0, 5.817, 18.721], [-0.047, 5.817, 18.724], [-0.048, 2.906, 18.725], [-3.0, 2.906, 18.722], [-1.528, 4.364, 20.71], [-1.524, 1.461, 20.718], [-4.557, 1.457, 20.66], [-4.563, 4.361, 20.657]]}}, {"contact_face": "(110)", "contact_strains_percent": [0.3, -1.1], "area_angstrom2": 70.6, "formula": "Ga72O110Pd38Y17", "electron_barrier_eV": 0.03, "hole_barrier_eV": 4.16, "interface_energy_J_per_m2": -0.48, "k_mesh": [6, 2, 1], "largest_force_eV_per_angstrom": 0.109, "relaxation_settled": true, "thickest_mixed_layer_angstrom": 2.5, "contact_atoms": 55, "contact_atoms_over_3.6_angstrom_from_the_semiconductors": 29, "structure_from_the_learned_potential": {"lattice_angstrom": [[0.0, 5.808, 0.0], [-12.153, 0.0, 0.0], [0.198, 2.093, 42.208]], "species": ["Pd", "Y", "Pd", "Y", "Pd", "Y", "Pd", "Pd", "Pd", "Pd", "Pd", "Pd", "Pd", "Pd", "Ga", "Pd", "Ga", "Y", "Y", "O", "O", "O", "Y", "O", "O", "Y", "Ga", "Ga", "O", "O", "O", "O", "O", "O", "O", "O", "Ga", "O", "Ga", "Ga", "O", "O", "Ga", "Ga", "Ga", "Ga", "Ga", "O", "O", "O", "O", "O", "O", "O", "O", "Ga", "Ga", "Ga", "Ga", "Ga", "Ga", "Ga", "Ga", "O", "O", "O", "O", "O", "O", "O", "O", "O", "O", "O", "O", "O", "O", "O", "O", "Ga", "Ga", "Ga", "Ga", "Ga", "Ga", "Ga", "Ga", "O", "O", "O", "O", "O", "O", "O", "O", "Ga", "Ga", "Ga", "Ga", "Ga", "Ga", "Ga", "Ga", "O", "O", "O", "O", "O", "O", "O", "O", "O", "O", "O", "O", "O", "O", "O", "O", "Ga", "Ga", "Ga", "Ga", "Ga", "Ga", "Ga", "Ga", "O", "O", "O", "O", "O", "O", "O", "O", "Ga", "Ga", "Ga", "Ga", "Ga", "Ga", "Ga", "Ga", "O", "O", "O", "O", "O", "O", "O", "O", "O", "O", "O", "O", "O", "O", "O", "O", "Ga", "Ga", "Ga", "Ga", "Ga", "Ga", "Ga", "Ga", "O", "O", "O", "O", "O", "O", "O", "O", "Ga", "Ga", "Ga", "Ga", "Ga", "Ga", "O", "O", "Ga", "Ga", "O", "O", "O", "O", "O", "O", "Ga", "O", "O", "O", "Y", "O", "O", "Y", "O", "Y", "Ga", "Y", "Ga", "Pd", "Pd", "Ga", "Pd", "Pd", "Pd", "Pd", "Pd", "Pd", "Pd", "Y", "Y", "Pd", "Y", "Pd", "Pd", "Pd", "Pd", "Pd", "Pd", "Pd", "Pd", "Pd", "Pd", "Y", "Y", "Y", "Pd", "Pd", "Pd", "Pd", "Pd", "Pd"], "cartesian_positions_angstrom": [[-2.086, 4.247, -18.444], [-6.105, 1.329, -18.393], [-6.109, 4.267, -18.416], [-10.013, 1.304, -18.254], [-10.035, 4.241, -18.251], [-2.127, 1.364, -18.204], [-0.055, 5.535, -17.041], [-12.014, 2.807, -16.994], [-4.209, 2.921, -17.027], [-4.109, 5.6, -16.948], [-8.011, 2.899, -16.876], [-8.042, 5.617, -16.851], [-1.951, 3.92, -15.78], [-6.016, 1.392, -15.553], [-0.743, 1.33, -15.268], [-3.173, 1.477, -15.058], [-8.484, 1.387, -14.987], [-10.817, 4.372, -14.73], [-4.553, 4.159, -14.155], [-9.384, 2.76, -13.828], [-12.004, 0.352, -13.762], [-9.372, 0.096, -13.764], [-7.734, 4.367, -13.311], [-6.083, 5.673, -13.422], [-3.389, 0.062, -13.272], [-1.56, 4.708, -13.136], [-10.727, 1.567, -13.076], [-4.868, 1.257, -13.029], [-11.917, 3.145, -13.026], [-6.016, 2.848, -12.945], [-3.112, 3.077, -12.879], [-10.556, 1.519, -11.164], [-4.638, 1.468, -11.105], [-7.705, 4.3, -11.067], [-1.461, 1.69, -11.017], [-7.672, 1.699, -10.993], [-3.068, 2.876, -10.972], [-1.432, 4.376, -10.963], [-0.006, 2.995, -10.91], [-6.093, 2.908, -10.891], [-10.545, 4.141, -10.942], [-4.611, 4.143, -10.912], [-9.113, 2.903, -10.618], [-7.603, 0.102, -10.033], [-10.608, 5.751, -10.031], [-4.565, 5.726, -10.01], [-1.495, 0.166, -9.964], [-6.101, 0.046, -9.02], [-3.045, 0.084, -9.02], [-9.111, 0.069, -9.004], [-12.098, 0.095, -9.008], [-3.041, 2.876, -9.018], [-12.121, 2.902, -8.961], [-6.112, 2.878, -8.949], [-9.122, 2.889, -8.786], [-1.529, 2.929, -7.938], [-4.55, 2.912, -7.934], [-10.684, 2.931, -7.79], [-7.557, 2.925, -7.791], [-3.041, 5.75, -7.052], [-6.063, 5.748, -7.04], [-0.01, 5.76, -7.033], [-9.113, 5.747, -7.024], [-1.519, 4.541, -7.073], [-4.552, 4.53, -7.073], [-10.644, 4.558, -6.988], [-7.586, 4.55, -6.985], [-1.516, 1.356, -6.935], [-4.558, 1.348, -6.924], [-7.587, 1.326, -6.881], [-10.641, 1.336, -6.874], [-3.036, 0.146, -5.087], [-0.021, 0.152, -5.069], [-9.115, 0.153, -5.062], [-6.056, 0.149, -5.07], [-3.038, 2.77, -4.931], [0.0, 2.77, -4.931], [-9.115, 2.77, -4.931], [-6.076, 2.77, -4.931], [-1.519, 1.561, -4.864], [-10.634, 1.561, -4.864], [-7.596, 1.561, -4.864], [-4.557, 1.561, -4.864], [-3.038, 4.38, -4.054], [0.0, 4.38, -4.054], [-9.115, 4.38, -4.054], [-6.076, 4.38, -4.054], [-1.519, 4.423, -3.02], [-10.634, 4.423, -3.02], [-7.596, 4.423, -3.02], [-4.557, 4.423, -3.02], [-1.519, 1.426, -2.931], [-10.634, 1.426, -2.931], [-7.596, 1.426, -2.931], [-4.557, 1.426, -2.931], [0.0, 1.469, -1.897], [-9.115, 1.469, -1.897], [-6.076, 1.469, -1.897], [-3.038, 1.469, -1.897], [-1.519, 4.288, -1.087], [-10.634, 4.288, -1.087], [-7.596, 4.288, -1.087], [-4.557, 4.288, -1.087], [0.0, 3.079, -1.02], [-9.115, 3.079, -1.02], [-6.076, 3.079, -1.02], [-3.038, 3.079, -1.02], [0.0, 5.69, -0.913], [-9.115, 5.69, -0.913], [-6.076, 5.69, -0.913], [-3.038, 5.69, -0.913], [-1.519, 4.504, 0.913], [-10.634, 4.504, 0.913], [-7.596, 4.504, 0.913], [-4.557, 4.504, 0.913], [-1.519, 1.308, 1.02], [-10.634, 1.308, 1.02], [-7.596, 1.308, 1.02], [-4.557, 1.308, 1.02], [0.0, 0.099, 1.087], [-9.115, 0.099, 1.087], [-6.076, 0.099, 1.087], [-3.038, 0.099, 1.087], [-1.519, 2.918, 1.897], [-10.634, 2.918, 1.897], [-7.596, 2.918, 1.897], [-4.557, 2.918, 1.897], [0.0, 2.961, 2.931], [-9.115, 2.961, 2.931], [-6.076, 2.961, 2.931], [-3.038, 2.961, 2.931], [0.0, 5.772, 3.02], [-9.115, 5.772, 3.02], [-6.076, 5.772, 3.02], [-3.038, 5.772, 3.02], [-10.634, 0.006, 4.054], [-7.596, 0.006, 4.054], [-4.557, 0.006, 4.054], [-1.519, 0.006, 4.054], [0.0, 2.826, 4.864], [-9.115, 2.826, 4.864], [-6.076, 2.826, 4.864], [-3.038, 2.826, 4.864], [-10.634, 1.616, 4.931], [-7.596, 1.616, 4.931], [-4.557, 1.616, 4.931], [-1.519, 1.616, 4.931], [-10.65, 4.234, 5.067], [-7.586, 4.237, 5.074], [-4.55, 4.239, 5.077], [-1.518, 4.238, 5.084], [-3.048, 3.037, 6.914], [-9.124, 3.052, 6.883], [-6.066, 3.057, 6.91], [-12.14, 3.034, 6.929], [-9.125, 5.665, 6.961], [-3.044, 5.669, 7.047], [-12.153, 5.634, 7.078], [-6.063, 5.646, 7.054], [-1.536, 4.445, 7.036], [-10.623, 4.442, 7.026], [-4.547, 4.444, 7.044], [-7.605, 4.461, 7.032], [-9.155, 1.461, 7.816], [-3.035, 1.471, 7.913], [-12.145, 1.455, 7.9], [-6.033, 1.474, 7.85], [-7.609, 1.496, 8.828], [-1.509, 1.504, 8.967], [-4.556, 1.517, 8.996], [-10.615, 1.463, 8.974], [-1.562, 4.28, 8.986], [-10.552, 4.323, 9.006], [-4.555, 4.331, 9.038], [-7.646, 4.352, 9.002], [-12.139, 4.295, 9.868], [-6.108, 4.445, 9.963], [-3.041, 4.355, 10.065], [-9.098, 4.314, 10.12], [-7.624, 1.453, 10.675], [-1.512, 1.511, 10.886], [-6.153, 0.217, 10.936], [-0.006, 0.062, 10.896], [-4.528, 1.292, 10.925], [-10.645, 1.513, 10.915], [-2.982, 0.146, 10.997], [-6.225, 2.869, 11.013], [-12.121, 2.83, 11.039], [-9.084, 2.686, 11.045], [-3.008, 2.814, 11.141], [-9.034, 0.089, 11.177], [-6.1, 3.098, 12.868], [-4.761, 1.531, 12.868], [-1.344, 1.433, 12.918], [-10.82, 1.125, 12.921], [-0.237, 5.372, 13.037], [-7.3, 1.779, 13.589], [-4.705, 4.242, 13.311], [-3.113, 2.796, 13.509], [-7.287, 4.514, 13.516], [-8.907, 0.247, 13.581], [-11.936, 2.356, 13.935], [-5.586, 0.106, 14.358], [-8.228, 3.26, 14.741], [-10.511, 4.012, 14.991], [-1.358, 3.91, 15.216], [-1.813, 0.549, 15.696], [-3.748, 1.908, 16.442], [-11.986, 1.965, 16.494], [-3.727, 4.859, 16.5], [-7.979, 1.827, 16.651], [-8.055, 4.959, 16.573], [-11.925, 5.152, 16.913], [-5.825, 0.485, 17.754], [-5.903, 3.419, 17.828], [-9.934, 3.438, 18.044], [-9.921, 0.58, 18.121], [-1.805, 3.43, 18.111], [-1.873, 0.557, 18.187], [-7.871, 1.999, 19.466], [-11.947, 1.988, 19.518], [-3.912, 2.001, 19.424], [-7.873, 4.887, 19.436], [-11.949, 4.867, 19.624], [-3.901, 4.866, 19.426], [-9.895, 3.437, 20.973], [-1.849, 3.432, 21.002], [-5.895, 3.439, 20.858], [-9.919, 0.535, 20.999], [-1.843, 0.535, 20.984], [-5.879, 0.529, 20.861], [-7.893, 4.89, 22.371], [-11.931, 4.865, 22.445], [-3.891, 4.876, 22.329], [-7.894, 1.981, 22.368], [-11.94, 2.025, 22.404], [-3.887, 1.996, 22.347]]}, "structure_relaxed_in_r2scan": {"lattice_angstrom": [[0.0, 5.808, 0.0], [-12.153, 0.0, 0.0], [0.175, 2.075, 42.161]], "species": ["Pd", "Y", "Pd", "Y", "Pd", "Y", "Pd", "Pd", "Pd", "Pd", "Pd", "Pd", "Pd", "Pd", "Ga", "Pd", "Ga", "Y", "Y", "O", "O", "O", "Y", "O", "O", "Y", "Ga", "Ga", "O", "O", "O", "O", "O", "O", "O", "O", "Ga", "O", "Ga", "Ga", "O", "O", "Ga", "Ga", "Ga", "Ga", "Ga", "O", "O", "O", "O", "O", "O", "O", "O", "Ga", "Ga", "Ga", "Ga", "Ga", "Ga", "Ga", "Ga", "O", "O", "O", "O", "O", "O", "O", "O", "O", "O", "O", "O", "O", "O", "O", "O", "Ga", "Ga", "Ga", "Ga", "Ga", "Ga", "Ga", "Ga", "O", "O", "O", "O", "O", "O", "O", "O", "Ga", "Ga", "Ga", "Ga", "Ga", "Ga", "Ga", "Ga", "O", "O", "O", "O", "O", "O", "O", "O", "O", "O", "O", "O", "O", "O", "O", "O", "Ga", "Ga", "Ga", "Ga", "Ga", "Ga", "Ga", "Ga", "O", "O", "O", "O", "O", "O", "O", "O", "Ga", "Ga", "Ga", "Ga", "Ga", "Ga", "Ga", "Ga", "O", "O", "O", "O", "O", "O", "O", "O", "O", "O", "O", "O", "O", "O", "O", "O", "Ga", "Ga", "Ga", "Ga", "Ga", "Ga", "Ga", "Ga", "O", "O", "O", "O", "O", "O", "O", "O", "Ga", "Ga", "Ga", "Ga", "Ga", "Ga", "O", "O", "Ga", "Ga", "O", "O", "O", "O", "O", "O", "Ga", "O", "O", "O", "Y", "O", "O", "Y", "O", "Y", "Ga", "Y", "Ga", "Pd", "Pd", "Ga", "Pd", "Pd", "Pd", "Pd", "Pd", "Pd", "Pd", "Y", "Y", "Pd", "Y", "Pd", "Pd", "Pd", "Pd", "Pd", "Pd", "Pd", "Pd", "Pd", "Pd", "Y", "Y", "Y", "Pd", "Pd", "Pd", "Pd", "Pd", "Pd"], "cartesian_positions_angstrom": [[-2.081, 4.242, -18.382], [-6.093, 1.345, -18.33], [-6.08, 4.268, -18.359], [-9.998, 1.311, -18.188], [-10.009, 4.227, -18.169], [-2.105, 1.357, -18.223], [-0.008, 5.486, -17.04], [-12.033, 2.8, -16.917], [-4.152, 2.941, -16.984], [-4.092, 5.617, -16.928], [-7.997, 2.936, -16.798], [-8.024, 5.592, -16.769], [-1.93, 4.016, -15.711], [-6.009, 1.41, -15.493], [-0.757, 1.215, -15.318], [-3.176, 1.45, -15.053], [-8.506, 1.39, -15.006], [-10.813, 4.365, -14.681], [-4.518, 4.17, -14.085], [-9.39, 2.756, -13.743], [-12.014, 0.35, -13.709], [-9.383, 0.098, -13.694], [-7.72, 4.378, -13.396], [-6.059, 5.655, -13.321], [-3.364, 0.049, -13.132], [-1.553, 4.711, -13.135], [-10.714, 1.538, -13.053], [-4.837, 1.265, -13.059], [-11.917, 3.129, -12.925], [-6.011, 2.866, -12.89], [-3.108, 3.079, -12.812], [-10.556, 1.528, -11.112], [-4.64, 1.489, -11.067], [-7.712, 4.297, -11.066], [-1.465, 1.707, -10.938], [-7.677, 1.705, -10.933], [-3.068, 2.882, -10.947], [-1.436, 4.373, -10.916], [-0.003, 3.007, -10.934], [-6.096, 2.913, -10.916], [-10.546, 4.158, -10.859], [-4.609, 4.132, -10.82], [-9.109, 2.926, -10.625], [-7.607, 0.085, -10.043], [-10.607, 5.782, -10.002], [-4.57, 5.752, -10.014], [-1.499, 0.159, -9.953], [-6.109, 0.042, -8.996], [-3.051, 0.082, -8.986], [-9.101, 0.065, -8.966], [-12.104, 0.1, -8.966], [-3.04, 2.88, -8.965], [-12.123, 2.912, -8.929], [-6.116, 2.881, -8.921], [-9.121, 2.894, -8.771], [-1.522, 2.933, -7.93], [-4.559, 2.924, -7.932], [-10.68, 2.939, -7.797], [-7.562, 2.927, -7.795], [-3.044, 5.749, -7.053], [-6.068, 5.747, -7.048], [-0.008, 5.757, -7.03], [-9.11, 5.744, -7.025], [-1.52, 4.538, -7.02], [-4.558, 4.529, -7.019], [-10.641, 4.553, -6.94], [-7.588, 4.542, -6.939], [-1.516, 1.356, -6.895], [-4.564, 1.351, -6.893], [-7.589, 1.328, -6.852], [-10.639, 1.341, -6.849], [-3.038, 0.155, -5.054], [-0.017, 0.16, -5.036], [-9.116, 0.162, -5.031], [-6.061, 0.158, -5.039], [-3.038, 2.77, -4.931], [0.0, 2.77, -4.931], [-9.115, 2.77, -4.931], [-6.076, 2.77, -4.931], [-1.519, 1.561, -4.864], [-10.634, 1.561, -4.864], [-7.596, 1.561, -4.864], [-4.557, 1.561, -4.864], [-3.038, 4.38, -4.054], [0.0, 4.38, -4.054], [-9.115, 4.38, -4.054], [-6.076, 4.38, -4.054], [-1.519, 4.423, -3.02], [-10.634, 4.423, -3.02], [-7.596, 4.423, -3.02], [-4.557, 4.423, -3.02], [-1.519, 1.426, -2.931], [-10.634, 1.426, -2.931], [-7.596, 1.426, -2.931], [-4.557, 1.426, -2.931], [0.0, 1.469, -1.897], [-9.115, 1.469, -1.897], [-6.076, 1.469, -1.897], [-3.038, 1.469, -1.897], [-1.519, 4.288, -1.087], [-10.634, 4.288, -1.087], [-7.596, 4.288, -1.087], [-4.557, 4.288, -1.087], [0.0, 3.079, -1.02], [-9.115, 3.079, -1.02], [-6.076, 3.079, -1.02], [-3.038, 3.079, -1.02], [0.0, 5.69, -0.913], [-9.115, 5.69, -0.913], [-6.076, 5.69, -0.913], [-3.038, 5.69, -0.913], [-1.519, 4.504, 0.913], [-10.634, 4.504, 0.913], [-7.596, 4.504, 0.913], [-4.557, 4.504, 0.913], [-1.519, 1.308, 1.02], [-10.634, 1.308, 1.02], [-7.596, 1.308, 1.02], [-4.557, 1.308, 1.02], [0.0, 0.099, 1.087], [-9.115, 0.099, 1.087], [-6.076, 0.099, 1.087], [-3.038, 0.099, 1.087], [-1.519, 2.918, 1.897], [-10.634, 2.918, 1.897], [-7.596, 2.918, 1.897], [-4.557, 2.918, 1.897], [0.0, 2.961, 2.931], [-9.115, 2.961, 2.931], [-6.076, 2.961, 2.931], [-3.038, 2.961, 2.931], [0.0, 5.772, 3.02], [-9.115, 5.772, 3.02], [-6.076, 5.772, 3.02], [-3.038, 5.772, 3.02], [-10.634, 0.006, 4.054], [-7.596, 0.006, 4.054], [-4.557, 0.006, 4.054], [-1.519, 0.006, 4.054], [0.0, 2.826, 4.864], [-9.115, 2.826, 4.864], [-6.076, 2.826, 4.864], [-3.038, 2.826, 4.864], [-10.634, 1.616, 4.931], [-7.596, 1.616, 4.931], [-4.557, 1.616, 4.931], [-1.519, 1.616, 4.931], [-10.649, 4.225, 5.031], [-7.596, 4.227, 5.033], [-4.553, 4.227, 5.034], [-1.521, 4.228, 5.046], [-3.049, 3.035, 6.877], [-9.133, 3.055, 6.853], [-6.081, 3.059, 6.858], [-12.147, 3.033, 6.887], [-9.135, 5.667, 6.915], [-3.051, 5.667, 6.978], [-12.161, 5.653, 6.991], [-6.077, 5.661, 6.961], [-1.534, 4.45, 7.036], [-10.642, 4.449, 7.029], [-4.558, 4.449, 7.03], [-7.612, 4.467, 7.019], [-9.165, 1.458, 7.805], [-3.045, 1.455, 7.898], [-12.158, 1.45, 7.893], [-6.048, 1.469, 7.822], [-7.615, 1.507, 8.788], [-1.521, 1.467, 8.924], [-4.577, 1.516, 8.928], [-10.625, 1.437, 8.928], [-1.548, 4.299, 8.953], [-10.599, 4.337, 8.972], [-4.59, 4.333, 8.966], [-7.645, 4.374, 8.95], [-12.158, 4.3, 9.933], [-6.117, 4.47, 9.949], [-3.067, 4.324, 10.006], [-9.116, 4.35, 10.057], [-7.619, 1.508, 10.651], [-1.552, 1.469, 10.885], [-6.158, 0.263, 10.86], [0.028, 0.027, 10.979], [-4.515, 1.322, 10.909], [-10.661, 1.53, 10.909], [-3.036, 0.13, 10.857], [-6.228, 2.904, 10.978], [-12.161, 2.743, 10.912], [-9.097, 2.719, 10.944], [-3.069, 2.784, 11.03], [-9.032, 0.12, 11.091], [-6.051, 3.102, 12.858], [-4.745, 1.541, 12.832], [-1.554, 1.379, 12.79], [-10.713, 1.31, 12.889], [-0.208, 5.651, 13.247], [-7.289, 1.804, 13.498], [-4.64, 4.257, 13.219], [-3.064, 2.778, 13.555], [-7.226, 4.512, 13.493], [-8.803, 0.261, 13.469], [-11.307, 2.6, 14.216], [-5.508, 0.078, 14.331], [-8.173, 3.302, 14.811], [-10.307, 4.475, 15.166], [-1.245, 3.855, 15.213], [-1.862, 0.494, 15.79], [-3.772, 1.898, 16.392], [-11.97, 1.863, 16.473], [-3.725, 4.787, 16.453], [-7.934, 1.788, 16.635], [-7.953, 4.969, 16.604], [-12.004, 5.114, 17.042], [-5.758, 0.449, 17.755], [-5.894, 3.375, 17.863], [-9.914, 3.4, 18.067], [-9.904, 0.542, 18.044], [-1.846, 3.382, 18.134], [-1.947, 0.53, 18.239], [-7.881, 1.977, 19.471], [-11.953, 1.927, 19.488], [-3.933, 1.981, 19.471], [-7.876, 4.871, 19.445], [-11.955, 4.807, 19.668], [-3.923, 4.837, 19.461], [-9.896, 3.412, 20.986], [-1.855, 3.41, 21.001], [-5.922, 3.414, 20.878], [-9.915, 0.514, 20.983], [-1.847, 0.515, 21.02], [-5.911, 0.505, 20.882], [-7.911, 4.865, 22.387], [-11.921, 4.868, 22.472], [-3.904, 4.855, 22.335], [-7.908, 1.963, 22.393], [-11.936, 2.019, 22.381], [-3.906, 1.977, 22.355]]}}], "notes_on_the_results": {"notes": ["in cells 1 and 2 one or more of the contact's atoms have at least four O neighbours, as in their oxide, which the mixed layer's thickness can miss; the barrier is that of this reacted interface", "at electron barriers under 0.31 eV the Fermi level is inside r²SCAN's own conduction band, whose electrons may hold the barrier up", "in all of its cells the two crystals have mixed, so the interface isn't abrupt: the barrier there is that of the mixed layer found, and not of the contact's own crystal and face, and the interface energy includes the heat of that reaction, as far as this thin cell and short search let it go", "the search could add or remove atoms at the chemical potentials given, as if from a reservoir, and the interface energy includes what that gained; had the two crystals been their only source, with pure elements left over, the same cells would give 0.91 J/m², or less if those elements reacted in turn", "the valence edge is the highest level on the k-mesh, without spin–orbit coupling, so the gap and the hole barrier may be a little over this method's converged values"]}, "run_times": ["structure search with the learned potential PET-MAD, 2 runs (106 to 237 atoms): 488 to 799 s each on 16 vCPUs (AMD EPYC, Intel Xeon).", "r²SCAN relaxation, 2 runs (106 to 237 atoms): 144 to 839 s each on 16 vCPUs (AMD EPYC, Intel Xeon).", "r²SCAN single point (106 atoms): 393 s on 16 vCPUs (Intel Xeon).", "r²SCAN single point (237 atoms): 345 s on 60 vCPUs (Intel Xeon)."]}